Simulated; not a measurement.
{"formula": "MgTi11O20", "space_group": "Cm", "property": "band gap and magnetic moments under pressure", "method": {"name": "r²SCAN+U (U = 1.4 eV on Ti), from cells of slightly less and more volume with the shape and atoms relaxed, at 0 K", "program": "dft", "known_error": "In our tests of r²SCAN on nine mostly stiff crystals without moments, the gap's dE/d ln V was on average 1.0 eV from the measured one and its dE/dP 7 meV per GPa, though a soft crystal's error per GPa can be many times that, and those tests say nothing of a magnet's slopes."}, "notes": ["The remaining notes are on the crystal's structure and ground state.", "r²SCAN+U can choose the wrong magnetic order, or give one to a crystal that really has none.", "A U can give moments to a compound with one d electron that really has none, as it does the metal SrVO₃, and VO₂, whose ions really pair."], "structure": {"cell": {"a": 7.582, "b": 19.996, "c": 5.304, "beta": 110.71}, "sites": [["Mg", "2a", -0.0064, 0, -0.0109], ["Ti", "2a", 0.4933, 0, 0.0038], ["Ti", "4b", 0.3029, 0.2499, 0.2266], ["Ti", "4b", 0.3251, 0.0942, 0.3398], ["Ti", "4b", 0.3325, 0.4069, 0.3457], ["Ti", "4b", 0.4681, 0.1563, 0.8864], ["Ti", "4b", 0.4669, 0.3443, 0.8829], ["O", "2a", 0.2902, 0, 0.1319], ["O", "2a", 0.7708, 0, 0.1489], ["O", "4b", 0.0137, 0.2503, 0.069], ["O", "4b", 0.0571, 0.4096, 0.2387], ["O", "4b", 0.0503, 0.0899, 0.2307], ["O", "4b", 0.2385, 0.3399, 0.9951], ["O", "4b", 0.251, 0.1605, 0.9911], ["O", "4b", 0.3733, 0.3185, 0.5096], ["O", "4b", 0.3808, 0.1845, 0.5324], ["O", "4b", 0.4189, 0.4328, 0.6901], ["O", "4b", 0.4301, 0.0656, 0.7288]], "relaxed_in": "r²SCAN+U (U = 1.4 eV on Ti)", "starting_structure": "a calculated one from the Materials Project"}, "values": {"gap_slope_with_pressure_meV_per_GPa": -19.0, "gap_slope_with_log_volume_eV": 3.31, "least_direct_gap_slope_with_log_volume_eV": null, "log_moment_slope_with_log_volume": 0.12, "hydrostatic_bulk_modulus_GPa": 174}, "ground_state": {"method": "r²SCAN+U", "program": "dft", "energy_above_hull_meV_per_atom": 0, "band_gap_eV": 0.74, "magnetic_order": "antiferromagnetic"}, "notes_on_the_results": {"notes": ["With 2% less and more volume (steps of 0.02 in ln V), and the shape and atoms relaxed, in the same magnetic order, the pressure changes by +3.63 and −3.35 GPa, which is a bulk modulus of 174 GPa. Each 1% of volume changes a by 0.25%, b by 0.38% and c by 0.37%, and the angles too.", "The r²SCAN+U gap changes by −66 meV when squeezed and by +66 meV when stretched, so dE/d ln V is 3.31 eV and dE/dP is −19.0 meV per GPa.", "The least direct gap is given no slope, since the cell folds the bands of a smaller one.", "The integral of the spin density's size, which is 0.20 μB per atom, changes by −0.25% when squeezed and by +0.24% when stretched, so d ln m/d ln V is 0.12.", "The remaining notes are on the crystal's structure and ground state.", "An estimate puts this formula's other structure higher. It rests on a stored DFT result in the DFT code's r²SCAN+U+rVV10, shifted by a fit to the scale of the DFT code's r²SCAN+U. Only the shift depends on a structure that a learned potential relaxed."]}, "run_times": {"this_property": ["r²SCAN+U relaxation in a fixed cell, 9 runs (64 atoms, 48 k-points, spin-polarised): from 4.5 min (5 steps) to 8.2 min (8 steps) on 16 vCPUs (AMD EPYC), summing to 61 min.", "r²SCAN+U single point with band energies, 3 runs (64 atoms, 48 k-points, spin-polarised): from 1.8 min to 4.1 min (both of those: bands at 14 k-points) on 16 vCPUs (AMD EPYC), summing to 9.4 min.", "Together these used 19 vCPU-hours."]}}